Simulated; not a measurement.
{"formula": "SrPt2AlSn", "space_group": "P2_1/m", "property": "orbital make-up of the electronic states", "method": {"name": "r²SCAN, with Löwdin's projections of the states", "program": "our DFT code", "known_error": "In our tests on 61 crystals, our DFT code and VASP agreed within 0.05 eV on a centre and 1 point on a share nine times in ten, but another choice of orbitals often changes a share by 10 to 60% of itself, and typically moves a centre by 0.1 eV, or by 0.3 for an early metal's d and 0.7 for a metal's p."}, "notes": ["Our DFT code projects the states on free atoms' orbitals, made orthogonal by Löwdin's method, and our own script averages over energy, so counts and shares are approximate.", "A shell's centre is the mean energy of the middle 80% of its filled states, over all its element's atoms, and its marks are the means around their 10% and 90% points. Its count includes its share of the bonds, so a formally empty shell has one too.", "Energies are from the Fermi level, and states are counted down to −12 eV, or −17 for Al 3p, Sn 5s and Sn 5p. A shell may have gaps between its marks, so its centre is a mean and needn't be a level. Weight in a distant band can pull a mark far out, and the centre too.", "Densities of states are of both spins, and are converged to about 5%, except beside narrow peaks and in dips. Those at the Fermi level are averaged over about 0.1 eV, so beside a steep edge they take in its tail.", "The rest of the states lies in shells that aren't named, such as most elements' outer s, or in no orbital, as between the atoms. Most metals' empty p shells aren't projected on, so their neighbours' counts and shares take in part of that weight.", "The empty d shell of Sr is projected on for the shares, and not for the counts.", "The d shell of Sr is wide enough to take in part of the neighbours' states, so its weight at the Fermi level can be too high.", "These states are calculated without spin–orbit coupling, which would split Pt 5d and Sn 5p."], "structure": {"cell": {"a": 4.549, "b": 4.493, "c": 10.579, "beta": 91.43}, "sites": [["Sr", "2e", 0.2372, 0.25, 0.2522], ["Pt", "2e", 0.2588, 0.25, 0.6129], ["Pt", "2e", 0.7892, 0.25, 0.0007], ["Al", "2e", 0.7527, 0.25, 0.5003], ["Sn", "2e", 0.2818, 0.25, 0.8683]], "relaxed_in": "r²SCAN", "starting_structure": "a calculated one from the Open Quantum Materials Database"}, "values": {"filled_shells": {"Pt 5d": {"electrons_per_atom": 9.2, "centre_eV": -3.52, "lower_mark_eV": -5.0, "upper_mark_eV": -2.0}, "Al 3p": {"electrons_per_atom": 2.2, "centre_eV": -3.25, "lower_mark_eV": -6.6, "upper_mark_eV": -0.3}, "Sn 5s": {"electrons_per_atom": 1.5, "centre_eV": -7.86, "lower_mark_eV": -9.5, "upper_mark_eV": -1.9}, "Sn 5p": {"electrons_per_atom": 2.9, "centre_eV": -3.37, "lower_mark_eV": -5.6, "upper_mark_eV": -0.5}}, "states_at_the_fermi_level_per_eV_per_atom": 0.56, "mean_states_per_eV_per_atom_in_ranges_from_the_fermi_level": {"−1.5 to 0 eV": 0.44, "−0.3 to 0 eV": 0.56, "0 to 0.3 eV": 0.56, "0 to 1.5 eV": 0.41}, "shares_at_the_fermi_level_percent": {"Al 3p": 26, "Pt 5d": 23, "Sr 4d": 19, "Sn 5p": 18, "Sn 5s": 3, "the rest": 11}, "states_at_the_fermi_level_per_eV_per_atom_of_its_element": {"Sr 4d": 0.54, "Pt 5d": 0.32, "Al 3p": 0.74, "Sn 5s": 0.07, "Sn 5p": 0.51}}, "ground_state": {"method": "r²SCAN", "program": "our DFT code", "energy_above_hull_meV_per_atom": 76, "magnetic_order": "none"}, "notes_on_the_results": {"notes": ["Within 1.5 eV of the Fermi level the density of states, per eV and atom and averaged over about 0.1 eV, is highest (0.58) at +0.10 eV. Within 1.5 eV of the Fermi level it is lowest (0.29) at the lower end of that range."]}, "run_times": {"this_property": ["Our DFT code, r²SCAN single point with density of states, 2 runs (10 atoms, 256 k-points, 1,575-point k-mesh for the density of states): 53 to 58 s each on 16 vCPUs (Intel Xeon).", "Of these, the runs added for the analysis of the shells (methods run: r²SCAN) used 14 vCPU-minutes.", "Of these, the runs added for the analysis of the Fermi level (methods run: r²SCAN) used 15 vCPU-minutes.", "A calculation may also rest on runs that weren't added for it."]}}